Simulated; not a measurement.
{"title": "On amorphous ZrF₄, one Zr atom takes 2 OCH₃ in exchange for the surface's halide", "sort": "ligand exchange", "process": "A model of a step in thermal atomic layer etching. Materials and reagents are varied systematically, so this pair needn't be a known or workable etch.", "surface": "amorphous ZrF₄. The reacting atom is one of the top Zr atoms, chosen for its low coordination. It starts with 6 F as neighbours, of which 1 F is terminal.", "notation": "Each energy is that of its equation's right side less the left, so it's negative where energy is released. What isn't in square brackets is a gas.", "series": [{"series": "On fluorides and fluorinated surfaces, a metal atom takes 2 OCH₃ in exchange for the surface's halide", "what_changes": "the surface", "here": "amorphous ZrF₄"}, {"series": "On surfaces of ZrF₄, a metal atom takes 2 OCH₃ in exchange for the surface's halide", "what_changes": "the face or the site", "here": "amorphous ZrF₄"}, {"series": "On amorphous ZrF₄, one Zr atom takes 2 of an anionic ligand in exchange for the surface's halide", "what_changes": "the ligand", "here": "OCH₃"}, {"series": "On amorphous ZrF₄, one Zr atom takes one OCH₃ after another", "what_changes": "their number", "here": 2}], "method": {"slab": "The slab is the lowest of 16 melts that were quenched within about 25 ps by the learned potential PET-MAD with D3(BJ). Both its sides were relaxed in r²SCAN+rVV10 before its lowest atoms were held. For this record DFT relaxed all but the 29 held atoms of the slab's 105 (Zr₂₁F₈₄), in a periodic cell of 11.80 by 11.80 Å at 90° (1.39 nm²) that is 32.5 Å high.", "dft": "Plane-wave PAW DFT in our DFT code, with a cutoff of 570 eV (around which the plane waves fade out), the Γ point alone, Gaussian smearing of 0.02 eV and a dipole correction. Each gas is one molecule in a box, at the same cutoff. Structures were converged on r²SCAN+rVV10's own forces, to 0.03 eV/Å unless a doubt says otherwise, by our optimiser, in which a learned potential only chooses the next point. Each energy is then a single point with a search for lower electronic states, magnetic ones included. The values in HSE06-D3(BJ), rev-vdW-DF2, RPBE and ωB97M-V are such single points on r²SCAN+rVV10's structures, and not those methods' own minima or saddles. RPBE has no dispersion term, so can put a state that dispersion binds, as it does a large adsorbed molecule, far too high.", "search": "Each changed surface was searched with the potential PET-MAD-S 1.6, learned from r²SCAN without spin, with D3(BJ) added, in 144 to 480 relaxations from random starts, short hot dynamics, ligands placed anew and hops of anions. Only forms in which every ligand is whole and bonded to the reacting atom, and no other metal atom has moved by over 1.6 Å, were counted. Those counts include a deeper search, from new starts and with more moves of anions, for the surface with 2 OCH₃ on its Zr atom and 2 F fewer and the surface without its Zr atom and 4 F. Molecules' shapes and spins were searched with the learned potential OrbMol-v2. DFT relaxed the lowest one or few of each, and its own lowest is given. A lower form may exist."}, "known_errors": ["This sort missed our check against the temperatures at which chlorosilanes and TiCl₄ begin to etch fluoride powders, which tests only an order. Over 17 cases, the energy of an atom's whole removal from one flat face in r²SCAN+rVV10 put 28 of 38 like pairs (74%) in the measured order, where the mark was 75% and chance gives 50%. Those cases rest on seven slabs, and no other ligand or sort of surface was tested.", "Those repeats were made without any deeper search. On halides, slabs with 1.5 to 2.1 times the atoms changed 12 cases' energies by 0.076 eV on average (2.1% of their mean size), and by at most 0.22. VASP, on the same structures and where it found the same total moments, changed 26 cases' energies by 0.035 eV on average (1.3% of their mean size), and by at most 0.18. A finer k-mesh changed 24 cases' energies by 0.007 eV on average (0.2% of their mean size), and by at most 0.08.", "With two or more ligands on the atom, one search alone can miss a far lower form. ", "Molecules and crystals passed our check of the changes between like cases, against measured or tabulated enthalpies, which include the vibrations that these energies lack. r²SCAN+rVV10's mean errors, with their shares of the enthalpies' mean size, were 0.17 eV (5%) for 19 sublimations of halides, 0.10 eV (9%) for 13 gaseous dimers and adducts, 0.31 eV (33%) for 9 gas reactions that each exchange two to four F for Cl (half of it from InF₃ alone) and 0.33 eV (35%) for 4 reactions that form gaseous acetylacetonates. In the first two groups its values mostly lie above the enthalpies. On r²SCAN+rVV10's structures the four shares were 4, 8, 50 and 52% in HSE06-D3(BJ); 11, 10, 39 and 46% in rev-vdW-DF2; 43, 42, 41 and 53% in RPBE; 4, 5, 35 and 24% in ωB97M-V.", "Energies are electronic ones, extrapolated to no smearing, with no zero-point, thermal or entropy terms and no spin–orbit coupling. They hold for this slab and coverage, and the slab's size wasn't varied for this case.", "These are differences between minima. No barrier was calculated, nor any decomposition of the ligands, and each gas is the one written molecule, though some would condense or form larger ones."], "doubts": ["An amorphous surface has many unlike sites, and this is one site of one small model."], "values": [{"quantity": "energy to take up the last ligand from its acid", "definition": "[the surface with 1 OCH₃ on its Zr atom and 1 F fewer] + CH₃OH → [the surface with 2 OCH₃ on its Zr atom and 2 F fewer] + HF", "eV": {"r²SCAN+rVV10": 0.22, "HSE06-D3(BJ)": 0.12, "rev-vdW-DF2": 0.17, "RPBE": 0.5, "ωB97M-V": 0.22}, "agreement": "The 4 methods with dispersion agree on the sign, and span 0.10 eV, or 45% of r²SCAN+rVV10's value. RPBE, without dispersion, has the same sign as r²SCAN+rVV10."}, {"quantity": "energy for the atom to leave with its ligands", "definition": "[the surface with 2 OCH₃ on its Zr atom and 2 F fewer] → [the surface without its Zr atom and 4 F] + ZrF₂(OCH₃)₂", "eV": {"r²SCAN+rVV10": 3.56, "HSE06-D3(BJ)": 3.37, "rev-vdW-DF2": 2.98, "ωB97M-V": 3.52}}, {"quantity": "energy for the atom to leave as its plain halide", "definition": "[the starting surface] → [the surface without its Zr atom and 4 F] + ZrF₄", "eV": {"r²SCAN+rVV10": 2.97, "HSE06-D3(BJ)": 2.73, "rev-vdW-DF2": 2.39, "ωB97M-V": 2.97}}, {"quantity": "energy of the whole removal from this site", "definition": "[the starting surface] + 2 CH₃OH → [the surface without its Zr atom and 4 F] + ZrF₂(OCH₃)₂ + 2 HF", "eV": {"r²SCAN+rVV10": 3.81, "HSE06-D3(BJ)": 3.46, "rev-vdW-DF2": 3.16, "ωB97M-V": 3.76}}, {"quantity": "energy to take up the last ligand from another reagent", "definition": "[the surface with 1 OCH₃ on its Zr atom and 1 F fewer] + Si(CH₃)₃(OCH₃) → [the surface with 2 OCH₃ on its Zr atom and 2 F fewer] + SiF(CH₃)₃", "eV": {"r²SCAN+rVV10": -0.33, "HSE06-D3(BJ)": -0.39, "rev-vdW-DF2": -0.33, "RPBE": -0.11, "ωB97M-V": -0.29}, "agreement": "The 4 methods with dispersion agree on the sign, and span 0.10 eV, or 30% of r²SCAN+rVV10's value. RPBE, without dispersion, has the same sign as r²SCAN+rVV10."}, {"quantity": "energy of the whole removal from this site by that reagent", "definition": "[the starting surface] + 2 Si(CH₃)₃(OCH₃) → [the surface without its Zr atom and 4 F] + ZrF₂(OCH₃)₂ + 2 SiF(CH₃)₃", "eV": {"r²SCAN+rVV10": 2.72, "HSE06-D3(BJ)": 2.45, "rev-vdW-DF2": 2.15, "ωB97M-V": 2.73}}], "states": {"about": "All of these are r²SCAN+rVV10's, unless a key names another method. An atom's number is its place in the cell, and a bonded neighbour is any atom within about 1.3 times the sum of the covalent radii. A slab's gap and edges are those of the whole thin slab at its k-points, surface states and underside included, so they aren't the material's own. Where a molecule has no bound empty level, its LUMO is a state of its box. The dipole is the whole cell's, and is positive where its positive end is on top. Numbers differ from state to state. Positions are those of the reacting atom, its ligands and their bonded neighbours, or of the atoms around a vacancy, with the vacuum along +z.", "each": [{"state": "the starting surface", "formula": "Zr₂₁F₈₄", "bonded_neighbours_Å": {"Zr91": "F26 1.87, F61 2.02, F31 2.03, F56 2.04, F35 2.05, F71 2.12"}, "bonds_that_tie_it_to_the_surface_Å": {"Zr91": [2.02, 2.03, 2.04, 2.05, 2.12]}, "bader_charges_e": {"Zr91": 2.89}, "gap_eV": {"r²SCAN+rVV10": 5.57, "HSE06-D3(BJ)": 7.06}, "band_edges_from_the_vacuum_eV": {"r²SCAN+rVV10": {"highest_filled": -10.66, "lowest_empty": -5.09}, "HSE06-D3(BJ)": {"highest_filled": -11.84, "lowest_empty": -4.78}}, "dipole_e_Å": -0.31, "positions_Å": "F26 0.28 5.49 17.56; F31 -1.58 5.10 15.17; F35 2.39 5.20 15.39; F56 0.40 7.38 15.39; F61 0.55 3.36 15.47; F71 0.56 5.50 13.59; Zr91 0.37 5.36 15.69"}, {"state": "the surface with 1 OCH₃ on its Zr atom and 1 F fewer", "formula": "Zr₂₁CH₃OF₈₃", "other_starts_relaxed_by_dft_lie_higher_by_eV": [0.0, 0.0, 0.02], "bonded_neighbours_Å": {"Zr90": "O105 1.87, F60 2.04, F30 2.06, F55 2.06, F34 2.07, F70 2.12"}, "bonds_that_tie_it_to_the_surface_Å": {"Zr90": [2.04, 2.06, 2.06, 2.07, 2.12]}, "ligands'_bonds_to_metal_atoms_Å": ["OCH₃: O105–Zr90 1.87"], "rise_from_its_starting_place_Å": 0.0, "bader_charges_e": {"Zr90": 2.82, "O105": -1.18, "sum over the ligands": -0.51}, "gap_eV": {"r²SCAN+rVV10": 4.36, "HSE06-D3(BJ)": 5.51}, "dipole_e_Å": 0.36}, {"state": "the surface with 2 OCH₃ on its Zr atom and 2 F fewer", "formula": "Zr₂₁C₂H₆O₂F₈₂", "other_starts_relaxed_by_dft_lie_higher_by_eV": [0.0, 0.0, 0.05], "bonded_neighbours_Å": {"Zr89": "O104 1.87, O109 2.04, F26 2.08, F31 2.08, F69 2.12, F27 2.30, F55 2.64"}, "bonds_that_tie_it_to_the_surface_Å": {"Zr89": [2.08, 2.08, 2.12, 2.3, 2.64]}, "ligands'_bonds_to_metal_atoms_Å": ["OCH₃: O104–Zr89 1.87"], "rise_from_its_starting_place_Å": -0.15, "bader_charges_e": {"Zr89": 2.77, "O104": -1.17, "O109": -1.2, "sum over the ligands": -1.1}, "gap_eV": {"r²SCAN+rVV10": 3.88, "HSE06-D3(BJ)": 5.04}, "band_edges_from_the_vacuum_eV": {"r²SCAN+rVV10": {"highest_filled": -8.01, "lowest_empty": -4.13}, "HSE06-D3(BJ)": {"highest_filled": -8.85, "lowest_empty": -3.82}}, "dipole_e_Å": 0.41, "positions_Å": "F26 2.56 5.24 15.27; F27 0.99 3.24 13.97; F31 -1.48 4.72 15.09; F55 0.48 7.48 15.27; F69 0.55 5.67 13.59; Zr89 0.54 4.86 15.54; Zr103 1.46 1.44 14.89; O104 0.30 5.64 17.23; C105 0.08 6.60 18.24; H106 0.90 6.55 18.96; H107 0.04 7.60 17.80; H108 -0.86 6.38 18.75; O109 0.70 2.99 16.35; C110 0.35 2.58 17.68; H111 1.25 2.28 18.21; H112 -0.13 3.41 18.20; H113 -0.34 1.74 17.62"}, {"state": "CH₃OH", "formula": "CH₄O", "bonded_neighbours_Å": {"H1": "O2 0.96"}, "bader_charges_e": {"H1": 0.56, "O2": -1.11}}, {"state": "HF", "formula": "HF", "bonded_neighbours_Å": {"H1": "F2 0.92"}, "bader_charges_e": {"H1": 0.72, "F2": -0.72}}, {"state": "the surface without its Zr atom and 4 F", "formula": "Zr₂₀F₈₀", "other_starts_relaxed_by_dft_lie_higher_by_eV": [0.04, 0.15, 0.18, 0.2], "bonded_neighbours_Å": {"F26": "Zr81 1.88", "F67": "Zr86 2.07, Zr82 2.27", "Zr81": "F26 1.88, F5 2.03, F22 2.06, F23 2.13, F55 2.13, F24 2.14, F15 2.39", "Zr82": "8 F at 1.87 to 2.27", "Zr86": "8 F at 2.04 to 2.71", "F34": "Zr90 1.88", "Zr100": "F20 1.88, F30 1.91, F47 2.07, F39 2.08, F45 2.10, F68 2.21"}, "gap_eV": {"r²SCAN+rVV10": 5.75, "HSE06-D3(BJ)": 7.24}, "dipole_e_Å": -0.05, "positions_Å": "F26 10.08 4.78 15.34; F34 16.35 15.96 15.55; F67 12.20 6.80 13.77; Zr81 9.21 3.91 13.92; Zr82 11.97 9.03 14.14; Zr86 11.76 6.28 11.81; Zr91 7.92 8.02 14.15; Zr100 13.15 12.91 14.83"}, {"state": "ZrF₂(OCH₃)₂", "formula": "ZrC₂H₆O₂F₂", "bonded_neighbours_Å": {"Zr1": "O4 1.91, O9 1.91, F2 1.92, F3 1.92"}, "bader_charges_e": {"Zr1": 2.67, "F2": -0.72, "F3": -0.72, "O4": -1.24, "O9": -1.24}, "homo_lumo_gap_eV": {"r²SCAN+rVV10": 6.53, "HSE06-D3(BJ)": 7.3}, "positions_Å": "Zr1 8.06 7.62 9.52; F2 9.68 6.70 9.04; F3 6.71 6.34 10.01; O4 8.40 8.77 11.01; C5 8.62 9.72 12.00; H6 8.48 10.73 11.60; H7 7.92 9.57 12.83; H8 9.64 9.64 12.39; O9 7.45 8.63 8.01; C10 7.01 9.49 7.00; H11 7.74 9.52 6.19; H12 6.05 9.14 6.60; H13 6.88 10.50 7.39"}, {"state": "ZrF₄", "formula": "ZrF₄", "bonded_neighbours_Å": {"Zr1": "F5 1.90, F3 1.90, F2 1.90, F4 1.90"}, "bader_charges_e": {"Zr1": 2.75, "F5": -0.69}}, {"state": "Si(CH₃)₃(OCH₃)", "formula": "SiC₄H₁₂O", "bonded_neighbours_Å": {"Si1": "O14 1.65, C6 1.86, C10 1.87, C2 1.87"}, "bader_charges_e": {"Si1": 3.05, "C10": -0.73, "O14": -1.42}}, {"state": "SiF(CH₃)₃", "formula": "SiC₃H₉F", "bader_charges_e": {"Si1": 3.06, "F2": -0.88, "C11": -0.75}}]}, "run_times": ["r²SCAN+rVV10 relaxation in our DFT code, with the learned potential PET-MAD choosing the steps, 19 runs (100 to 113 atoms): 66 to 466 s each on 16 vCPUs (AMD EPYC, Intel Xeon).", "r²SCAN+rVV10 single point in our DFT code, with a search for lower electronic states, 19 runs (100 to 113 atoms): 83 to 688 s each on 16 vCPUs (AMD EPYC, Intel Xeon, Intel Xeon 6975P-C).", "search for low forms with the learned potential PET-MAD and D3(BJ), 8 runs (100 to 113 atoms): 994 to 4,433 s each on 16 vCPUs (AMD EPYC, Intel Xeon).", "rev-vdW-DF2 single point in our DFT code, with a search for lower electronic states, 5 runs (100 to 113 atoms): 52 to 153 s each on 16 vCPUs (AMD EPYC, Intel Xeon).", "RPBE single point in our DFT code, with a search for lower electronic states, 5 runs (100 to 113 atoms): 38 to 93 s each on 16 vCPUs (AMD EPYC, Intel Xeon, Intel Xeon 6975P-C).", "HSE06-D3(BJ) single point in our DFT code, with a search for lower electronic states, 5 runs (100 to 113 atoms): 17 to 26 s each on one H100.", "ωB97M-V single point in our DFT code, with a search for lower electronic states, 5 runs (100 to 113 atoms): 43 to 83 s each on one H100.", "search for a molecule's low forms with the learned potential OrbMol-v2, 6 runs (2 to 18 atoms): 9 to 34 s each on 8 vCPUs (AMD EPYC, Intel Xeon).", "r²SCAN+rVV10 relaxation of a molecule in our DFT code, with the learned potential OrbMol-v2 choosing the steps, 6 runs (2 to 18 atoms): 12 to 36 s each on 16 vCPUs (AMD EPYC).", "r²SCAN+rVV10 single point of a molecule in our DFT code, with a search for lower electronic states, 6 runs (2 to 18 atoms): 32 to 233 s each on 8 vCPUs (AMD EPYC, Intel Xeon).", "rev-vdW-DF2 single point of a molecule in our DFT code, with a search for lower electronic states, 6 runs (2 to 18 atoms): 18 to 117 s each on 8 vCPUs (AMD EPYC, Intel Xeon).", "RPBE single point of a molecule in our DFT code, with a search for lower electronic states, 6 runs (2 to 18 atoms): 9 to 66 s each on 8 vCPUs (AMD EPYC, Intel Xeon).", "HSE06-D3(BJ) single point of a molecule in our DFT code, with a search for lower electronic states, 3 runs (2 to 14 atoms): 19 to 38 s each on 8 vCPUs (AMD EPYC).", "ωB97M-V single point of a molecule in our DFT code, with a search for lower electronic states, 2 runs (2 to 6 atoms): 66 to 80 s each on 8 vCPUs (AMD EPYC).", "HSE06-D3(BJ) single point of a molecule in our DFT code, with a search for lower electronic states (13 atoms): 41 s on 16 vCPUs (AMD EPYC).", "ωB97M-V single point of a molecule in our DFT code, with a search for lower electronic states (13 atoms): 123 s on 16 vCPUs (AMD EPYC).", "HSE06-D3(BJ) single point of a molecule in our DFT code, with a search for lower electronic states, 2 runs (5 to 18 atoms): 10 to 12 s each on one H200.", "ωB97M-V single point of a molecule in our DFT code, with a search for lower electronic states, 3 runs (5 to 18 atoms): 14 to 20 s each on one H200.", "a run of our DFT code that needed more memory (14 atoms): 55 s on 8 vCPUs (AMD EPYC)."]}